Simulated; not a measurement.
{"step": "CH2CHCCH* + O* → CHCHCCH* + OH*", "face": "Ru(10-15)", "about": "Part of a network of reactions for the thermal atomic layer deposition of Ru on itself. The slab was cut from the crystal at rev-vdW-DF2's lattice (a = 2.711, c = 4.276 Å), and is 7.2 Å thick, with its lowest 50% of atoms held. It has narrow (0001) terraces, between steps of both close-packed sorts. In rev-vdW-DF2's tests of this slab with Cl, CO and an adatom, a finer k-mesh than the energies' moved an energy of adsorption by up to 0.01 eV (0.6%), a wider cell (where the site was the same) by 0.01 eV (0.6%), and more held layers by 0.13 eV (7.0%), where the percentages are of those energies' mean size.", "method": "Plane-wave PAW DFT in our DFT code. rev-vdW-DF2 made the structures and vibrations, from starts that learned potentials proposed, and r²SCAN+rVV10, optB88-vdW and RPBE are single points on those structures. optB88-vdW is close kin to rev-vdW-DF2, so their agreement shows little, and RPBE has no dispersion, so it binds large fragments too weakly. A star marks what is adsorbed. Each fragment is alone in its cell on a clean face, where a film that grows is crowded and rough. Energies are electronic, with no zero-point energy unless they say so. The slab is Ru80, with its lowest 40 atoms held, in a cell of 1.35 nm² by 22.5 Å, with a dipole correction. Its k-mesh is 2×2 shifted for structures and 3×3 for energies, which are extrapolated from a Gaussian smearing of 0.2 eV. Each energy had a search for lower electronic states. rev-vdW-DF2's also tested for a magnet, and the other methods have spin only where it found one. Wavenumbers are with the slab held still, so by the reduced mass the stretch of a bond to one of its atoms is too low, by up to about half where that atom is much the lighter. Reactants and products are each at their lowest found, and apart, from runs that aren't among those timed here. Atoms count as bonded within 1.22 times the sum of their covalent radii plus 0.1 Å, and hollows of different stacking aren't told apart.", "search": "The learned potential PET-MAD began 18 scans and 40 guesses with the bonds half made, and refined the lowest, which it also tried at 24 other places. Another learned potential climbed from 32 copies of the lowest tops. DFT tried 3 of the lowest paths, and a lower one may exist. Moves between sites and conformers are taken to be faster than the step. One calculator jumped between all these structures, which is the likely cause of any warning on its trajectory's energy.", "known_errors": ["Against 15 barriers of small molecules on Ru, Rh, Ir and NiAl, derived from measurements (three are those of functionals that match molecular beams, one of them RPBE), the mean absolute error was 0.41 eV (46% of the mean size) in rev-vdW-DF2, 0.50 (55%) in r²SCAN+rVV10, 0.35 (39%) in optB88-vdW and 0.16 (18%) in RPBE. On average rev-vdW-DF2 put the 7 from the gas 0.56 eV (77%) too low, the 5 splittings on the surface 0.29 eV (31%) too low and the 3 recombinations 0.28 eV (22%) too high. In rev-vdW-DF2, 29 differences between them of over 0.2 eV (0.87 on average) were 58% off, and 86% had the right sign. So rev-vdW-DF2 missed our pass mark (0.2 eV and 25%, with differences under 50% off and 85% right in sign). RPBE met it. Trends between faces are barely tested. No measured case had a halogen, a precursor or a large ligand, or was on Mo or a silicide.", "A random 162 steps were searched again on PET-MAD alone, about three times as hard and from another seed. In rev-vdW-DF2 its top was over 0.1 eV lower (about 14% of a typical barrier) in 24, and that much higher in 11. Only 10 of the lower ones were converged saddles that lead to the products, and those were at most 0.5 eV lower.", "As a test of the program alone, VASP made r²SCAN+rVV10 single points on the same structures for 1099 steps of smaller fragments without spin. Its barriers differed from our DFT code's by a mean 0.004 eV (0.6% of their mean size), and by at most 0.03."], "outcome": "The top is a saddle that was converged on DFT's forces, with a negative curvature along its mode. DFT relaxations from its two sides gave the structures before and after it. Those could stop at 0.05 eV/Å, so either may be a shelf and no true minimum.", "top_above_the_reactants_eV": {"rev-vdW-DF2": 1.45, "r²SCAN+rVV10": 1.55, "optB88-vdW": 1.48, "RPBE": 1.63, "range": "0.18 eV, 12% of their mean size (0.10 eV without RPBE)"}, "reaction_energy_eV": {"rev-vdW-DF2": 0.19, "r²SCAN+rVV10": 0.13, "optB88-vdW": 0.27, "RPBE": 0.27, "range": "0.14 eV, 65% of their mean size (0.14 eV without RPBE)", "signs": "agree"}, "rates": {"about": "By transition-state theory, at kT/h over the highest in free energy of the top and the two sides, with no tunnelling, diffusion or count of equivalent paths. Where two fragments meet, a constant is per site, and is to be multiplied by both coverages. The adsorbate's atoms vibrate harmonically on a rigid slab, with imaginary modes and those under 50 cm⁻¹ raised to that, which understates the entropy of what is loosely bound.", "°C": [200, 300, 400], "forward": {"rev-vdW-DF2_zero_point_change_to_the_top_eV": -0.14, "rev-vdW-DF2_prefactor_over_the_top_at_300_°C_per_s": "3.1e+12", "log10_rate_constant_per_s": {"rev-vdW-DF2": [-1.4, 1.0, 2.8], "r²SCAN+rVV10": [-2.5, 0.1, 2.0], "optB88-vdW": [-1.8, 0.7, 2.5], "RPBE": [-3.4, -0.6, 1.4], "range": [2.0, 1.6, 1.4], "range_without_RPBE": [1.1, 0.9, 0.8]}}, "backward": {"rev-vdW-DF2_zero_point_change_to_the_top_eV": -0.11, "rev-vdW-DF2_prefactor_over_the_top_at_300_°C_per_s": "2.4e+12", "log10_rate_constant_per_s": {"rev-vdW-DF2": [0.2, 2.3, 3.8], "r²SCAN+rVV10": [-1.5, 0.9, 2.6], "optB88-vdW": [0.7, 2.7, 4.2], "RPBE": [-1.0, 1.4, 3.0], "range": [2.2, 1.8, 1.6], "range_without_RPBE": [2.2, 1.8, 1.6]}}}, "in_rev-vdW-DF2": {"apart": {"CH2CHCCH*": "C to 2 Ru (×2); C to 1 Ru (×2)", "O*": "O to 2 Ru", "CHCHCCH*": "C to 2 Ru (×2); C to 1 Ru; C to 3 Ru", "OH*": "O to 2 Ru"}, "along_the_path": {"before": {"eV_against_the_top_on_the_structures_mesh": -0.61, "parting_C6–H7_Å": 1.11, "forming_H7–O9_Å": 2.0, "bonded": "C to 2 Ru (×3); C to 1 Ru; O to 3 Ru"}, "top": {"eV_against_the_top_on_the_structures_mesh": 0.0, "parting_C6–H7_Å": 1.45, "forming_H7–O9_Å": 1.21, "bonded": "C to 2 Ru (×3); C to 1 Ru; O to 3 Ru"}, "after": {"eV_against_the_top_on_the_structures_mesh": -0.28, "parting_C6–H7_Å": 2.24, "forming_H7–O9_Å": 0.98, "bonded": "C to 2 Ru (×3); C to 1 Ru; O to 3 Ru"}}, "at_the_top": {"bonds_to_the_slab_Å": {"C1–Ru(s)": [2.1, 2.16], "C3–Ru(s)": [2.08, 2.17], "C4–Ru(s)": [2.21], "C6–Ru(s)": [2.11, 2.46], "O9–Ru(s)": [2.09, 2.13, 2.2]}, "own_bonds_Å": {"C1–H2": 1.1, "C1–C3": 1.44, "C3–C4": 1.44, "C4–H5": 1.1, "C4–C6": 1.44, "C6–H8": 1.11, "H7–O9": 1.21}, "bader_charge_e": -1.52, "bader_charges_e": {"C1": -0.33, "H2": 0.05, "C3": -0.28, "C4": -0.1, "H5": 0.04, "C6": -0.4, "H7": 0.43, "H8": 0.03, "O9": -0.96}, "work_function_eV": {"clean": 4.87, "with_it": 4.6}, "d_band_centre_of_the_bonded_atoms_when_clean_eV": -1.45, "largest_move_of_a_slab_atom_Å": 0.1, "wavenumbers_cm-1": "1351i 175 232 268 291 327 364 397 442 457 507 556 589 691 735 856 938 1014 1039 1111 1124 1211 1232 1336 2926 2956 2976", "structure_Å": "C1 0.00 0.00 0.54; H2 -0.31 -0.55 1.45; C3 -0.04 1.44 0.50; C4 0.38 2.33 1.55; H5 0.62 1.88 2.52; C6 0.58 3.75 1.40; H7 -0.68 4.29 0.94; H8 0.95 4.22 2.34; O9 -1.75 4.53 0.43; Ru(s) -0.22 -0.70 -1.43; Ru(s) 2.01 -0.44 -0.13; Ru(s) -0.49 2.01 -1.45; Ru(s) 1.87 2.29 -0.10; Ru(s) 1.48 4.94 -0.09; Ru(s) -0.81 4.72 -1.48; Ru(s) -2.85 3.16 -0.72; Ru(s) -3.11 5.82 -0.72"}}, "run_times": ["a search for a fragment's poses with the learned potential PET-MAD (88 atoms): 564 s on 16 vCPUs (AMD EPYC).", "a search for a step's saddles with the learned potential PET-MAD (89 atoms): 2,257 s on 16 vCPUs (Intel Xeon).", "rev-vdW-DF2 search for a saddle and its ends in our DFT code, with the learned potential PET-MAD choosing the steps (89 atoms): 805 s on 16 vCPUs (AMD EPYC).", "rev-vdW-DF2 relaxation of a slab in our DFT code (80 atoms): 45 s on 16 vCPUs (AMD EPYC).", "rev-vdW-DF2 single point on a slab in our DFT code, with a search for lower electronic states, 3 runs (80 to 89 atoms): 29 to 599 s each on 16 vCPUs (AMD EPYC, Intel Xeon).", "r²SCAN+rVV10 single point on a slab in our DFT code, with a search for lower electronic states, 2 runs (80 to 89 atoms): 156 to 324 s each on 16 vCPUs (AMD EPYC).", "optB88-vdW single point on a slab in our DFT code, with a search for lower electronic states, 2 runs (80 to 89 atoms): 54 to 76 s each on 16 vCPUs (AMD EPYC).", "RPBE single point on a slab in our DFT code, with a search for lower electronic states, 2 runs (80 to 89 atoms): 37 to 106 s each on 16 vCPUs (AMD EPYC, Intel Xeon).", "searches for saddles and their ends with a learned potential, and not DFT (89 atoms): 19 s on one shared H100.", "rev-vdW-DF2 force constants of an adsorbate by finite differences in our DFT code, 2 runs (89 atoms): 765 to 951 s each on 16 vCPUs (AMD EPYC)."]}